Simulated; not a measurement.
{"formula": "C20H26Cl4F2N8P4", "space_group": "P-1", "property": "electric field gradients and quadrupole couplings", "method": {"name": "r²SCAN+rVV10", "program": "dft", "known_error": "In our tests on 74 crystals, 83 quadrupole couplings of various elements lay typically 10% from the measured ones, and within 25% four times in five, though small ones can be far off."}, "notes": ["The gradients are for atoms at rest. Vzz is the tensor's principal value of largest size. A coupling is the size of eQVzz/h, for the isotope's tabulated quadrupole moment Q (Stone, IAEA, INDC(NDS)-0833, 2021). A site's number counts its element's sites in the structure's order.", "Our tests had no ²H, and no ¹⁴N in a molecule. Where water or a CH₃, NH₃ or NH₄ group turns, a measured coupling is an average, and can be far smaller.", "The remaining notes are on the crystal's structure and ground state.", "In a crystal of molecules, the gap in r²SCAN+rVV10 was typically 35 to 45% narrower than by G₀W₀ in our tests."], "caution": "Some of these results are doubtful; see the notes after them.", "structure": {"cell": {"a": 8.459, "b": 9.108, "c": 9.359, "alpha": 74.62, "beta": 71.58, "gamma": 87.51}, "sites": [["C", "2i", 0.0749, 0.2441, 0.264], ["C", "2i", 0.1223, 0.3805, 0.1205], ["C", "2i", 0.149, 0.9728, 0.3276], ["C", "2i", 0.1783, 0.4316, 0.5974], ["C", "2i", 0.2199, 0.4031, 0.7345], ["C", "2i", 0.2516, 0.5584, 0.4782], ["C", "2i", 0.3299, 0.5011, 0.7519], ["C", "2i", 0.361, 0.659, 0.4908], ["C", "2i", 0.3876, 0.4689, 0.8942], ["C", "2i", 0.3985, 0.63, 0.6295], ["H", "2i", 0.0601, 0.7781, 0.6885], ["H", "2i", 0.0197, 0.9295, 0.3826], ["H", "2i", 0.0351, 0.3867, 0.0543], ["H", "2i", 0.0926, 0.356, 0.583], ["H", "2i", 0.1206, 0.2639, 0.3556], ["H", "2i", 0.1213, 0.487, 0.1533], ["H", "2i", 0.1692, 0.301, 0.8271], ["H", "2i", 0.2002, -0.0132, 0.4177], ["H", "2i", 0.2194, 0.8877, 0.2736], ["H", "2i", 0.4186, 0.7551, 0.3929], ["H", "2i", 0.3917, 0.5754, 0.9263], ["H", "2i", 0.4844, 0.707, 0.6423], ["H", "2i", 0.4832, 0.5665, 0.1384], ["P", "2i", 0.3383, 0.1744, 0.0733], ["P", "2i", 0.3643, 0.9571, 0.8773], ["N", "2i", 0.1564, 0.1148, 0.2093], ["N", "2i", 0.2912, 0.3536, 0.0297], ["N", "2i", 0.3768, 0.1028, 0.9288], ["N", "2i", 0.4898, 0.155, 0.1452], ["Cl", "2i", 0.1485, 0.8315, 0.013], ["Cl", "2i", 0.3198, 0.023, 0.668], ["F", "2i", 0.2172, 0.5847, 0.3413]], "relaxed_in": "r²SCAN+rVV10", "starting_structure": "a measured one from the Crystallography Open Database"}, "values": {"sites": {"C1": {"Vzz_1e21_V_per_m2": 2.72, "asymmetry": 0.33}, "C2": {"Vzz_1e21_V_per_m2": 2.95, "asymmetry": 0.34}, "C3": {"Vzz_1e21_V_per_m2": 2.78, "asymmetry": 0.1}, "C4": {"Vzz_1e21_V_per_m2": 2.15, "asymmetry": 0.23}, "C5": {"Vzz_1e21_V_per_m2": 2.76, "asymmetry": 0.09}, "C6": {"Vzz_1e21_V_per_m2": -4.44, "asymmetry": 0.95}, "C7": {"Vzz_1e21_V_per_m2": 2.53, "asymmetry": 0.36}, "C8": {"Vzz_1e21_V_per_m2": 2.33, "asymmetry": 0.24}, "C9": {"Vzz_1e21_V_per_m2": 2.82, "asymmetry": 0.37}, "C10": {"Vzz_1e21_V_per_m2": 2.88, "asymmetry": 0.05}, "H1": {"Vzz_1e21_V_per_m2": 2.69, "asymmetry": 0.04, "isotope": "2H", "quadrupole_coupling_size_MHz": 0.186, "highest_NQR_line_MHz": 0.141}, "H2": {"Vzz_1e21_V_per_m2": 2.77, "asymmetry": 0.06, "isotope": "2H", "quadrupole_coupling_size_MHz": 0.192, "highest_NQR_line_MHz": 0.147}, "H3": {"Vzz_1e21_V_per_m2": 2.67, "asymmetry": 0.05, "isotope": "2H", "quadrupole_coupling_size_MHz": 0.184, "highest_NQR_line_MHz": 0.14}, "H4": {"Vzz_1e21_V_per_m2": 2.93, "asymmetry": 0.07, "isotope": "2H", "quadrupole_coupling_size_MHz": 0.202, "highest_NQR_line_MHz": 0.155}, "H5": {"Vzz_1e21_V_per_m2": 2.59, "asymmetry": 0.05, "isotope": "2H", "quadrupole_coupling_size_MHz": 0.179, "highest_NQR_line_MHz": 0.137}, "H6": {"Vzz_1e21_V_per_m2": 2.7, "asymmetry": 0.04, "isotope": "2H", "quadrupole_coupling_size_MHz": 0.186, "highest_NQR_line_MHz": 0.142}, "H7": {"Vzz_1e21_V_per_m2": 2.89, "asymmetry": 0.06, "isotope": "2H", "quadrupole_coupling_size_MHz": 0.199, "highest_NQR_line_MHz": 0.153}, "H8": {"Vzz_1e21_V_per_m2": 2.65, "asymmetry": 0.06, "isotope": "2H", "quadrupole_coupling_size_MHz": 0.183, "highest_NQR_line_MHz": 0.14}, "H9": {"Vzz_1e21_V_per_m2": 2.75, "asymmetry": 0.08, "isotope": "2H", "quadrupole_coupling_size_MHz": 0.19, "highest_NQR_line_MHz": 0.146}, "H10": {"Vzz_1e21_V_per_m2": 2.9, "asymmetry": 0.07, "isotope": "2H", "quadrupole_coupling_size_MHz": 0.2, "highest_NQR_line_MHz": 0.153}, "H11": {"Vzz_1e21_V_per_m2": 2.61, "asymmetry": 0.07, "isotope": "2H", "quadrupole_coupling_size_MHz": 0.181, "highest_NQR_line_MHz": 0.139}, "H12": {"Vzz_1e21_V_per_m2": 2.8, "asymmetry": 0.06, "isotope": "2H", "quadrupole_coupling_size_MHz": 0.194, "highest_NQR_line_MHz": 0.148}, "H13": {"Vzz_1e21_V_per_m2": 2.63, "asymmetry": 0.08, "isotope": "2H", "quadrupole_coupling_size_MHz": 0.182, "highest_NQR_line_MHz": 0.14}, "P1": {"Vzz_1e21_V_per_m2": 1.74, "asymmetry": 0.82}, "P2": {"Vzz_1e21_V_per_m2": -7.91, "asymmetry": 0.66}, "N1": {"Vzz_1e21_V_per_m2": -10.7, "asymmetry": 0.18, "isotope": "14N", "quadrupole_coupling_size_MHz": 5.31, "highest_NQR_line_MHz": 4.21}, "N2": {"Vzz_1e21_V_per_m2": -11.6, "asymmetry": 0.15, "isotope": "14N", "quadrupole_coupling_size_MHz": 5.75, "highest_NQR_line_MHz": 4.53}, "N3": {"Vzz_1e21_V_per_m2": 6.39, "asymmetry": 0.58, "isotope": "14N", "quadrupole_coupling_size_MHz": 3.16, "highest_NQR_line_MHz": 2.82}, "N4": {"Vzz_1e21_V_per_m2": 5.87, "asymmetry": 0.05, "isotope": "14N", "quadrupole_coupling_size_MHz": 2.9, "highest_NQR_line_MHz": 2.21}, "Cl1": {"Vzz_1e21_V_per_m2": 26.9, "asymmetry": 0.07, "Vzz_axis": "towards a neighbouring P", "isotope": "35Cl", "quadrupole_coupling_size_MHz": 53.2, "highest_NQR_line_MHz": 26.6}, "Cl2": {"Vzz_1e21_V_per_m2": 27.7, "asymmetry": 0.08, "Vzz_axis": "towards a neighbouring P", "isotope": "35Cl", "quadrupole_coupling_size_MHz": 54.8, "highest_NQR_line_MHz": 27.4}, "F": {"Vzz_1e21_V_per_m2": 27.1, "asymmetry": 0.15}}}, "ground_state": {"method": "r²SCAN+rVV10", "program": "dft", "energy_above_hull_meV_per_atom": 226, "magnetic_order": "none"}, "notes_on_the_results": {"notes": ["By Löwdin's projections, Cl1's p orbital along the axis of Vzz holds 1.46 electrons, and the two across it 1.93 each on average; Cl2's p orbital along the axis of Vzz holds 1.44 electrons, and the two across it 1.93 each on average. These counts move charge from anions to cations, so they compare only between sites with like neighbours, and to about 0.03 electron. In our tests such counts followed large changes of a gradient, but not always those of about 10%.", "Where the asymmetry is near 1, Vzz's sign and axis say little.", "The remaining notes are on the crystal's structure and ground state.", "Its volume ends 5% smaller than in the measured structure from which it began. The calculation leaves out thermal and zero-point expansion."]}, "run_times": {"this_property": ["r²SCAN+rVV10 single point with electric field gradients (64 atoms, 64 k-points): 26 s on 16 vCPUs (AMD EPYC).", "r²SCAN+rVV10 single point (64 atoms, 64 k-points): 66 s on 16 vCPUs (Intel Xeon).", "Together these used 25 vCPU-minutes."]}}